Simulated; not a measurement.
{"formula": "Na3PuS4", "space_group": "P2/c", "property": "band gap", "method": {"name": "HSE06, without phonons or spin–orbit coupling", "program": "dft", "known_error": "We have no test on such magnets, and in our tests on four magnetic dioxides of actinides HSE06 missed the measured gap by 0.3 eV on average."}, "notes": ["The least direct gap is taken within one spin.", "Spin–orbit coupling, which is left out, splits a partly filled f shell, and may change this gap markedly.", "Coordinates of k are in the reciprocal axes of the conventional cell.", "The remaining notes are on the crystal's structure and ground state.", "A partly filled 5f shell has several states in r²SCAN, and a calculation can end in one that is up to 0.1 eV per atom above the lowest, with another gap and another ranking of the magnetic orders.", "r²SCAN puts the filled 5f levels of plutonium too high and the empty ones too low, so the real gap may be much wider than r²SCAN's.", "r²SCAN can choose the wrong magnetic order, or give one to a crystal that really has none."], "caution": "The crystal's structure or ground state is in some doubt; see the notes after the results.", "values": {"band_gap_eV": 0.79, "gap_type": "indirect", "valence_top_at": "Γ", "conduction_bottom_at": "zone-boundary point k = (0.5, 0.5, 0)", "least_direct_gap_eV": 0.98, "least_direct_gap_at": "zone-boundary point k = (0.5, 0.5, 0)", "band_gap_with_spin_orbit_eV": null}, "structure": {"cell": {"a": 6.974, "b": 8.017, "c": 6.915, "beta": 110.32}, "sites": [["Na", "2e", 0, 0.1137, 0.25], ["Na", "2e", 0, 0.6303, 0.25], ["Na", "2f", 0.5, 0.8794, 0.25], ["Pu", "2f", 0.5, 0.3698, 0.25], ["S", "4g", 0.2632, 0.1468, 0.0269], ["S", "4g", 0.2803, 0.3939, 0.4989]], "relaxed_in": "r²SCAN", "starting_structure": "a calculated one from the Alexandria database"}, "ground_state": {"method": "r²SCAN", "program": "dft", "energy_above_hull_meV_per_atom": 72, "band_gap_eV": 0.32, "band_gap_with_spin_orbit_eV": 0.38, "magnetic_order": "ferromagnetic", "kind_of_order_is_decided_in_this_method": false}, "notes_on_the_results": {"notes": ["Both edges belong to the majority spin.", "HSE06 with spin–orbit coupling isn't set up here for magnets. The change that the coupling makes in r²SCAN would leave a gap of 0.84 eV, but what it does to this partly filled shell there needn't hold in HSE06.", "The remaining notes are on the crystal's structure and ground state.", "The ground state's moments on plutonium are the spins alone, without the orbital moments that spin–orbit coupling brings. The real moments on plutonium, and their order, may be quite different, or they may vanish.", "The magnetic order is undecided, since an order that lay near or below parallel spins in rougher runs has no final run on this structure."]}, "run_times": {"this_property": ["HSE06 single point with band energies (16 atoms, 3×3×3 k-mesh, bands at 9 k-points, spin-polarised): 53 min on 16 vCPUs (Intel Xeon).", "PBEsol+U single point, 2 runs (16 atoms, 8 k-points, spin-polarised): 19 s to 3.8 min each on 4 vCPUs (Intel Xeon).", "PBEsol+U search for the lowest filling of the orbitals (16 atoms, 8 k-points, spin-polarised, light settings): 4.9 min on 4 vCPUs (Intel Xeon).", "HSE06 single point (16 atoms, 3×3×3 k-mesh, spin-polarised): 16 min on 16 vCPUs (Intel Xeon).", "Together these used 19 vCPU-hours."]}}